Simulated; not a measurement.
{"formula": "Sr2Rh2ZnGa", "space_group": "Ibam", "property": "relaxed structure and formation energy", "method": {"name": "r²SCAN", "program": "dft", "known_error": "On alloys and other crystals with few anions or none in our tests, it missed measured formation enthalpies by 0.05 eV per atom and volumes by 1.5% on average. Its competing phases and elements may have used any of our builds. Put on one zero, their energies agreed within 0.13 meV per atom in nine of ten, but about one magnetic run in fifty ended in another state."}, "notes": ["A learned potential took the relaxation's first steps, and DFT finished it. No distortion of lower symmetry was looked for, except any that an order of spins or orbitals brings, so the crystal may be unstable against one.", "The hull is built from a list of measured and predicted phases of these elements, in the same method. Most of those were relaxed by a learned potential and then loosely by DFT, which in a few left the potential's cell as it was.", "In our tests the cohesive energies of 22 transition metals missed by 0.4 eV per atom on average, and a compound carries its elements' errors in proportion.", "The states at the Fermi level are averaged over about 0.1 eV.", "The formation energy is relative to fcc Sr (ferromagnetic in r²SCAN, unlike the real metal; the moments lower that metal by about 8 meV per Sr atom), fcc Rh, hcp Zn and α-Ga.", "Our list of phases has no other structure of this formula, so none was compared."], "values": {"formation_energy_eV_per_atom": -0.466, "energy_above_hull_meV_per_atom": 89, "cohesive_energy_eV_per_atom": 3.6, "band_gap_eV": 0.0, "states_at_fermi_level_per_eV_per_atom": 0.35, "unenhanced_sommerfeld_coefficient_mJ_per_K2_per_mol_of_atoms": 0.83, "density_g_per_cm3": 6.29, "volume_Å3_per_atom": 22.69, "magnetic_order": "none", "dimensions_of_bonding": 3, "is_polar": false, "nearest_neighbours_Å": {"Rh–Ga": 2.5, "Rh–Zn": 2.57, "Sr–Zn": 3.23}, "neighbours": {"Sr": "2 Zn at 3.23 Å, 6 Rh at 3.23 to 3.67 Å, 2 Ga at 3.24 Å and 4 Sr (2 at 3.89 and 2 at 3.90 Å)", "Rh": "2 Ga at 2.50 Å, 2 Zn at 2.57 Å and 5 Sr at 3.23 to 3.48 Å", "Zn": "4 Rh at 2.57 Å, 2 Ga at 3.08 Å, 2 Zn at 3.09 Å and 4 Sr at 3.23 Å", "Ga": "4 Rh at 2.50 Å, 2 Zn at 3.08 Å, 2 Ga at 3.09 Å and 4 Sr at 3.24 Å"}, "shortest_distances_of_other_pairs_Å": {"Rh–Rh": 3.92}, "lowest_mixture_of_other_formulas": [{"formula": "SrRhGa", "space_group": "P4/nmm", "share_of_atoms": 0.5, "formation_energy_eV_per_atom": -0.699, "structure_is_from": "OQMD"}, {"formula": "SrRhZn", "space_group": "P4/nmm", "share_of_atoms": 0.5, "formation_energy_eV_per_atom": -0.412, "structure_is_by_analogy": true}], "energy_above_that_mixture_meV_per_atom": 89}, "structure": {"cell": {"a": 6.169, "b": 14.284, "c": 6.181}, "sites": [["Sr", "8j", 0.2478, 0.1669, 0], ["Rh", "8j", 0.2405, 0.4103, 0], ["Zn", "4a", 0, 0, 0.25], ["Ga", "4b", 0.5, 0, 0.25]], "relaxed_in": "r²SCAN", "before_relaxation": {"source": "a calculated one from the Alexandria database", "space_group": "Ibam", "cell": {"a": 6.212, "b": 14.3, "c": 6.222}, "sites": [["Sr", "8j", 0.2462, 0.168, 0], ["Rh", "8j", 0.2394, 0.4067, 0], ["Zn", "4a", 0, 0, 0.25], ["Ga", "4b", 0.5, 0, 0.25]]}}, "notes_on_the_results": {"notes": ["No lower state came from starting with parallel spins."]}, "run_times": {"relaxation_and_ground_state": ["The learned potential PET-MAD, first guess at the structure, which DFT may not use (12 atoms): 13 s on 4 vCPUs (AMD EPYC).", "r²SCAN single point, 4 runs (12 atoms): from 11 s (32 k-points, spin-polarised) to 48 s (120 k-points, spin-polarised, light settings) on 4 vCPUs (Intel Xeon), summing to 2.1 min.", "r²SCAN single point (12 atoms, 320 k-points): 12 s on 16 vCPUs (Intel Xeon).", "r²SCAN relaxation (12 atoms, 147 k-points, 5 steps): 9 s on 16 vCPUs (AMD EPYC).", "r²SCAN single point with band energies (12 atoms, 200 k-points, bands at 169 k-points): 40 s on 16 vCPUs (Intel Xeon).", "Together these used 25 vCPU-minutes."]}}